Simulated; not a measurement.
{"formula": "NbIr", "space_group": "P4/mmm", "property": "the elastic constants, and the bulk, shear and Young's moduli", "method": {"name": "small strains, starting from the crystal as relaxed in PBE", "program": "our DFT code", "run_in": "PBE", "as_run": ["Our DFT code strained the relaxed crystal, in PBE."], "in_general": "The cell is strained slightly along each independent direction, its atoms are relaxed, and the elastic constants are read from the stresses, in the ground state's own method and magnetic order. The moduli are Hill's means for a dense polycrystal at 0 K. They say how a perfect crystal gives at first, and nothing of when it yields or breaks. Our DFT code, VASP or ABINIT gives the forces and stresses, and our own scripts fit the constants to them. Outside our DFT code they also relax the atoms, and they correct VASP's stress for its cutoff."}, "notes": ["Our DFT code strained the relaxed crystal, in PBE."], "structure": {"cell": {"a": 2.872, "c": 3.893}, "sites": [["Nb", "1a", 0, 0, 0], ["Ir", "1d", 0.5, 0.5, 0.5]], "relaxed_in": "PBE", "starting_structure": "a measured one from the Crystallography Open Database"}, "values": {"bulk_modulus_in_GPa": 260, "shear_modulus_in_GPa": 107, "Young's_modulus_in_GPa": 282}, "notes_on_the_results": {"notes": ["Elastic constants in GPa (atoms relaxed under strains of about 2%, x along a and y in the plane of a and b): C₁₁ = 434, C₁₂ = 138, C₁₃ = 191, C₃₃ = 440, C₄₄ = 133, C₆₆ = 49.1.", "A polycrystal, by Hill's mean: bulk modulus 260 GPa, shear modulus 107 GPa, Young's modulus 282 GPa, Poisson's ratio 0.32."]}, "run_times": {"this_calculation": ["Our DFT code, PBE relaxation in a fixed cell for the elastic constants, 4 runs (2 atoms, 16,464 k-points, 1 step): 4 to 14 s each on 16 vCPUs, summing to 33 s."]}}